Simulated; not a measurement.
{"material": "amorphous Ta₇₁Zr₁₇Hf₁₂ oxide", "family": "amorphous high-κ oxides", "design": {"base": "Ta", "second": "Zr", "second_percent": 17, "third": "Hf", "third_percent": 12, "fourth": null, "fourth_percent": 0, "nitrogen": 0}, "nominal_atomic_percent": {"Hf": 3.58, "O": 70.19, "Ta": 21.16, "Zr": 5.07}, "method": "One cell of this glass, which learned potentials quenched from the melt and DFT then relaxed. One cell's values scatter about the glass's. Springs kept the hot anions from pairing. So fast a quench leaves more disorder than a real glass has, and the composition may really crystallise or unmix. VASP then calculated the cells in r²SCAN+rVV10 at one k-point, without spin. A cell counts as relaxed if no force is over 0.15 eV/Å. A learned potential proposes how the ions follow a strain or a field, and directions in which it slides are pinned. That can leave one cell's modulus a fifth too high. The moduli are Voigt's averages, an upper bound. Neighbours are counted within 1.32 times the cation's usual distance to its three nearest anions, and their means are over the cations. The mean bond length averages each kind of bond's median. The formation energy is from the elements' crystals and molecules, whose runs had their own cutoff and k-meshes, with no correction. The electrons' responses are plain r²SCAN's. The spectrum is of independent electrons on a finer mesh, with the empty bands raised by HSE06's shift. Tauc's line is fitted where α is 30,000 to 200,000 per cm, and no gap is given where it ends well below the cells' lowest transitions. The index is at 633 nm, from ε∞ in a finite field, with that spectrum's dispersion.", "check_against_measurements": {"summary": "Against measurements on dense films and bulk glasses of oxides and oxynitrides, this method's mean error, and its root-mean-square error in a change, were: density 1% low and 5% (45 cases); Young's modulus 18% low and 21% (29 cases); index 1% high and 3% (34 cases); dielectric constant κ 3% low and 37% (76 cases); Tauc gap 13% low and 23% (31 cases, and 1 with no value). Over amorphous materials of all sorts, they were 1% high and 2% for 50 bond lengths, and 1% high and 13% for 53 coordination numbers. No formation energy or thermal conductivity was compared.", "properties": {"density": {"bar": "met", "least_change_taken_as_resolved": "12%"}, "Young's modulus": {"bar": "missed, with an error in a change of 21% (23% among films), against a bar of 11% and 64% for predicting no change", "least_change_taken_as_resolved": "26%"}, "refractive index": {"bar": "missed, with an error in a change of 4.1% among films, against a bar of 3.5% and 19% for predicting no change", "least_change_taken_as_resolved": "7%"}, "dielectric constant κ": {"bar": "missed, with an error in a change of 37% (45% among films), against a bar of 15% and 90% for predicting no change", "least_change_taken_as_resolved": "57%"}, "Tauc gap": {"bar": "missed, with an error in a change of 23%, against a bar of 9% and 39% for predicting no change", "least_change_taken_as_resolved": "26%"}, "mean bond length": {"bar": "missed, with an error in a change of 2.7% among films, against a bar of 2% and 22% for predicting no change", "least_change_taken_as_resolved": "4%"}, "mean coordination number": {"bar": "missed, with an error in a change of 13% (15% among films), against a bar of 10% and 69% for predicting no change", "least_change_taken_as_resolved": "17%"}}}, "atoms_in_the_cell": {"Hf": 3, "O": 71, "Ta": 22, "Zr": 5}, "density_g_per_cm3": 7.441, "youngs_modulus_gpa": 104.512, "mean_coordination": 5.9, "mean_bond_length_angstrom": 2.004, "formation_energy_ev_per_atom": -3.161, "static_dielectric_constant": 20.521, "refractive_index": 2.111, "tauc_gap_ev": 4.772, "bulk_modulus_gpa": 73.586, "shear_modulus_gpa": 41.365, "electronic_dielectric_constant": 4.281, "hse06_gap_between_levels_at_gamma_ev": 4.759, "failures": [], "structure_from_the_learned_potential": {"cubic_cell_side_angstrom": 11.17, "positions_angstrom": {"Hf": [[9.555, 10.421, 7.588], [1.332, 10.378, 9.592], [6.151, 0.14, 2.292]], "O": [[11.108, 9.134, 10.395], [10.739, 5.806, 10.769], [6.175, 4.234, 1.064], [0.423, 3.034, 4.966], [10.413, 6.268, 5.142], [5.318, 1.064, 0.512], [4.427, 0.587, 5.027], [5.184, 7.707, 0.566], [9.538, 1.21, 4.041], [7.415, 3.774, 9.682], [2.185, 10.248, 3.297], [9.006, 8.825, 8.696], [2.939, 2.953, 4.478], [6.946, 0.142, 4.336], [4.038, 2.925, 10.203], [9.543, 3.094, 0.633], [1.983, 6.629, 0.168], [3.072, 0.497, 9.382], [10.589, 0.866, 0.995], [5.473, 4.388, 3.82], [7.804, 3.134, 2.904], [0.315, 10.241, 7.959], [8.682, 9.025, 6.053], [8.315, 5.421, 4.216], [0.965, 4.209, 1.329], [3.455, 7.4, 2.612], [0.71, 8.805, 1.789], [4.65, 8.997, 4.231], [4.56, 10.091, 1.729], [3.26, 9.09, 6.291], [10.104, 10.156, 2.71], [9.914, 3.16, 9.114], [1.889, 10.956, 0.504], [3.732, 4.895, 1.395], [0.784, 1.24, 3.229], [7.958, 0.739, 1.672], [3.166, 6.376, 8.824], [9.2, 0.352, 9.431], [6.319, 6.717, 2.747], [6.693, 7.405, 5.373], [10.72, 1.578, 6.982], [6.611, 4.979, 7.43], [5.526, 5.86, 9.812], [9.013, 8.15, 3.7], [4.127, 3.868, 7.683], [2.759, 2.473, 1.906], [9.169, 8.045, 0.54], [4.338, 6.323, 6.133], [1.817, 5.072, 3.509], [10.336, 10.605, 5.526], [8.813, 3.751, 6.147], [10.802, 6.424, 2.272], [0.22, 7.072, 8.732], [6.86, 9.409, 2.572], [1.351, 4.203, 9.337], [8.026, 0.46, 6.854], [5.235, 1.927, 2.83], [8.342, 5.405, 1.268], [6.046, 2.443, 5.766], [11.051, 4.422, 6.984], [2.126, 2.26, 7.568], [1.767, 0.253, 5.607], [10.366, 3.763, 3.064], [5.865, 9.882, 6.544], [5.401, 9.721, 10.013], [2.863, 9.08, 9.967], [8.809, 6.422, 7.154], [5.354, 7.667, 7.964], [8.407, 6.201, 9.748], [5.213, 1.169, 7.819], [0.565, 1.362, 9.657]], "Ta": [[10.143, 4.447, 5.055], [10.076, 1.608, 10.407], [9.139, 2.008, 2.351], [3.203, 10.336, 4.893], [0.83, 10.748, 2.01], [5.267, 8.276, 2.344], [3.77, 2.129, 8.525], [10.355, 4.884, 1.162], [1.492, 3.198, 3.104], [4.895, 5.564, 7.768], [1.493, 6.028, 9.631], [0.431, 3.009, 8.04], [8.588, 7.196, 5.49], [7.046, 4.996, 2.857], [10.119, 8.202, 2.113], [4.787, 2.751, 4.438], [5.069, 8.167, 6.079], [2.451, 6.007, 1.951], [7.069, 5.193, 10.721], [6.289, 0.539, 6.281], [0.128, 1.059, 5.236], [9.921, 7.766, 9.863]], "Zr": [[4.49, 2.963, 0.969], [4.112, 10.771, 10.956], [4.542, 7.936, 9.837], [8.715, 10.246, 4.28], [8.509, 4.615, 7.989]]}}, "structure_relaxed_by_dft": {"cubic_cell_side_angstrom": 11.088, "positions_angstrom": {"Hf": [[9.548, 10.385, 7.513], [1.342, 10.26, 9.519], [6.147, 0.152, 2.201]], "O": [[10.969, 9.218, 10.428], [10.486, 5.734, 10.584], [6.071, 4.343, 1.146], [0.408, 3.006, 4.981], [10.383, 6.174, 5.163], [5.3, 1.091, 0.46], [4.425, 0.618, 5.03], [5.568, 7.375, 0.482], [9.441, 1.178, 4.076], [7.429, 4.084, 9.76], [2.321, 10.301, 3.185], [8.889, 8.871, 8.669], [2.874, 2.887, 4.476], [6.861, 0.135, 4.238], [3.996, 2.913, 10.079], [9.453, 3.06, 0.648], [1.852, 6.623, 0.072], [3.062, 0.442, 9.191], [10.553, 0.85, 1.01], [5.356, 4.358, 3.799], [7.731, 3.076, 2.926], [0.375, 10.107, 7.869], [8.676, 8.937, 6.089], [8.247, 5.341, 4.33], [0.901, 4.14, 1.317], [3.484, 7.389, 2.381], [0.825, 8.756, 1.851], [4.695, 8.91, 4.128], [4.625, 9.929, 1.567], [3.199, 8.937, 6.152], [10.074, 10.078, 2.731], [9.752, 3.067, 9.083], [1.968, 10.92, 0.462], [3.546, 4.895, 1.241], [0.753, 1.238, 3.211], [7.944, 0.761, 1.586], [3.045, 6.294, 8.63], [9.043, 0.354, 9.328], [6.308, 6.684, 2.907], [6.711, 7.335, 5.41], [10.604, 1.466, 6.968], [6.527, 4.911, 7.351], [5.307, 5.723, 9.631], [9.008, 8.045, 3.768], [4.068, 3.757, 7.419], [2.731, 2.454, 1.892], [9.151, 8.082, 0.683], [4.298, 6.248, 5.962], [1.857, 5.055, 3.484], [10.356, 10.442, 5.446], [8.659, 3.567, 6.122], [10.966, 6.378, 2.175], [0.141, 7.161, 8.684], [6.903, 9.341, 2.518], [1.269, 4.141, 9.295], [8.056, 0.394, 6.583], [5.181, 1.901, 2.786], [8.31, 5.413, 1.417], [6.059, 2.436, 5.699], [10.821, 4.339, 7.028], [2.073, 2.22, 7.5], [1.808, 0.243, 5.562], [10.272, 3.729, 3.078], [5.771, 9.816, 6.476], [5.425, 9.56, 9.928], [2.879, 8.965, 9.931], [8.776, 6.314, 7.258], [5.249, 7.58, 7.865], [8.084, 6.661, 9.967], [5.293, 1.181, 7.813], [0.521, 1.327, 9.588]], "Ta": [[10.018, 4.355, 5.093], [9.931, 1.556, 10.36], [9.117, 1.991, 2.376], [3.222, 10.258, 4.825], [0.874, 10.692, 1.951], [5.349, 8.179, 2.248], [3.767, 2.103, 8.419], [10.226, 4.868, 1.117], [1.464, 3.207, 3.097], [4.789, 5.471, 7.624], [1.393, 6.001, 9.472], [0.4, 2.901, 8.047], [8.59, 7.108, 5.567], [6.987, 4.927, 2.935], [10.132, 8.143, 2.209], [4.725, 2.696, 4.423], [5.025, 8.07, 5.967], [2.308, 6.043, 1.887], [6.853, 5.498, 10.767], [6.257, 0.541, 6.207], [0.146, 1.016, 5.202], [9.77, 7.818, 9.852]], "Zr": [[4.425, 3.007, 0.962], [4.136, 10.707, 10.783], [4.543, 7.804, 9.754], [8.636, 10.16, 4.304], [8.417, 4.464, 7.927]]}}, "run_times": ["melt and quench on the learned potential PET-MAD-S 1.6 (with VASP's single points, to correct its pressure), 6 runs (97 to 104 atoms): 7,188 to 8,167 s each on 4 vCPUs (AMD EPYC).", "r²SCAN+rVV10 relaxation in VASP, 6 runs (97 to 104 atoms): 463 to 1,529 s each on 16 vCPUs (AMD EPYC, Intel Xeon).", "r²SCAN response to a field in VASP, 4 runs (97 to 104 atoms): 1,537 to 3,629 s each on 16 vCPUs (AMD EPYC, Intel Xeon).", "r²SCAN+rVV10 force constants in VASP, 4 runs (97 to 104 atoms): 572 to 1,740 s each on 16 vCPUs (AMD EPYC).", "r²SCAN+rVV10 elastic constants in VASP, 6 runs (97 to 104 atoms): 1,042 to 1,625 s each on 16 vCPUs (AMD EPYC).", "HSE06 levels in VASP, 4 runs (97 to 104 atoms): 313 to 754 s each on 16 vCPUs (AMD EPYC).", "r²SCAN optical spectrum in VASP, 4 runs (97 to 104 atoms): 619 to 1,397 s each on 16 vCPUs (AMD EPYC).", "r²SCAN response to a field in VASP (again, by damped steps, as the Born charges had missed their sum rule) (97 atoms): 3,913 s on 16 vCPUs (AMD EPYC)."]}